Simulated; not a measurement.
{"formula": "YSF", "space_group": "P6_3/mmc", "property": "effective masses", "method": {"name": "r²SCAN without spin–orbit coupling or phonons, as the bare bands' conductivity masses, averaged over each edge's carriers at 300 K", "program": "The DFT code and BoltzTraP2 26.3.1", "known_error": "In our tests against HSE06 with spin–orbit coupling, r²SCAN's mean masses were 8% off for the electrons of 12 semiconductors and 13% off for the holes of nine, which were mostly too light."}, "notes": ["A carrier's mass is the harmonic mean over directions.", "The distance to the next band is the least at one k-point, among the states within 0.1 eV of the edge.", "Spin–orbit coupling splits a degenerate valence top, and can make the holes' density-of-states mass lighter.", "The remaining notes are on the crystal's structure and ground state.", "A real form can lie above another if it is made at high pressure or temperature. DFT can also misrank two forms, as r²SCAN puts rutile above anatase, and hcp Co above bcc.", "The gap in r²SCAN is typically 20 to 30% too narrow, by our tests."], "caution": "The crystal's structure or ground state is in some doubt; see the notes after the results.", "structure": {"cell": {"a": 4.039, "c": 16.784}, "sites": [["Y", "2a", 0, 0, 0], ["Y", "2c", "1/3", "2/3", 0.25], ["S", "4f", "1/3", "2/3", 0.0861], ["F", "2b", 0, 0, 0.25], ["F", "2d", "1/3", "2/3", 0.75]], "relaxed_in": "r²SCAN", "starting_structure": "a measured one from the Crystallography Open Database"}, "values": {"electron_mass_mₑ": 0.73, "electron_masses_by_direction_mₑ": {"in the ab plane": 0.65, "along c": 0.98}, "electron_density_of_states_mass_mₑ": 1.7, "effective_density_of_conduction_states_at_300_K_per_cm3": 5.7e+19, "conduction_bottom_at": "M", "distance_to_the_next_conduction_band_eV": 0.07, "hole_mass_mₑ": 0.95, "hole_masses_by_direction_mₑ": {"in the ab plane": 0.73, "along c": 2.5}, "hole_density_of_states_mass_mₑ": 1.6, "effective_density_of_valence_states_at_300_K_per_cm3": 5.2e+19, "valence_top_at": "Γ", "distance_to_the_next_valence_band_eV": 0.0}, "ground_state": {"method": "r²SCAN", "program": "dft", "energy_above_hull_meV_per_atom": 40, "magnetic_order": "none"}, "notes_on_the_results": {"notes": ["Two bands meet at the valence top.", "The remaining notes are on the crystal's structure and ground state.", "The crystal lies 40 meV per atom above another structure of this formula, one from the Materials Project in space group P4/nmm."]}, "run_times": {"this_property": ["r²SCAN single point with band energies, 2 runs (12 atoms, 72 k-points): 10 s (bands at 35 k-points) and 11 s (bands at 28 k-points) on 4 vCPUs (AMD EPYC).", "r²SCAN single point with band energies, 4 runs (12 atoms, 72 k-points): from 9 s (bands at 130 k-points) to 15 s (bands at 320 k-points) on 16 vCPUs (AMD EPYC), summing to 42 s.", "BoltzTraP2, band interpolation and Boltzmann transport (12 atoms, 7 bands, 297 irreducible k-points): 25 s on 4 vCPUs (AMD EPYC).", "Together these used 14 vCPU-minutes."]}}